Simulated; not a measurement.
{"formula": "Ra3Ir2H12", "space_group": "P-3m1", "property": "spin–orbit splittings at the band edges", "method": {"name": "r²SCAN with spin–orbit coupling", "program": "dft", "known_error": "In our tests on 11 semiconductors with no atom heavier than tellurium, r²SCAN's split-off energies were typically 5% under the measured ones (in Carrier and Wei, arXiv:cond-mat/0403409), while its gaps are usually too narrow, and its spin splittings have had only one test against measurement (Sakano et al., arXiv:1205.3005)."}, "notes": ["The bands, and so the gap, were made self-consistent with spin–orbit coupling, with no atom moved.", "The crystal has an inversion, which with time reversal keeps every level twofold, so no band's spins are split.", "The remaining notes are on the crystal's structure and ground state.", "Nearly all the compounds of Ra from which the hull is built are copies of like elements' compounds, so a missing competing phase is likelier than usual.", "The gap in r²SCAN is typically 20 to 30% too narrow, by our tests.", "With spin–orbit coupling a gap in r²SCAN is usually too narrow, so it needn't be nearer the real one than the gap without."], "structure": {"cell": {"a": 5.636, "c": 9.065}, "sites": [["Ra", "1a", 0, 0, 0], ["Ra", "2d", "1/3", "2/3", 0.3584], ["Ir", "2d", "1/3", "2/3", 0.7621], ["H", "6i", 0.1903, 0.8097, 0.6574], ["H", "6i", 0.4692, 0.5308, 0.8721]], "relaxed_in": "r²SCAN", "starting_structure": "a guess, made by putting other elements into another crystal's structure, with its cell estimated from like compounds, by learned potentials and a fit to DFT's volumes"}, "values": {"r²SCAN_gap_without_the_coupling_eV": 3.42, "r²SCAN_gap_with_the_coupling_eV": 3.19, "valence_top_at": "K", "conduction_bottom_at": "K", "valence_spin_splitting_meV": 0, "valence_spin_splitting_coefficient_α_eV_Å": 0, "conduction_spin_splitting_meV": 0, "conduction_spin_splitting_coefficient_α_eV_Å": 0}, "ground_state": {"method": "r²SCAN", "program": "dft", "energy_above_hull_meV_per_atom": 0, "magnetic_order": "none"}, "notes_on_the_results": {"notes": ["Without the coupling, neither edge is a threefold level that lies clear of the other bands, so no split-off energy is given."]}, "run_times": {"this_property": ["r²SCAN+SOC single point with band energies (17 atoms, 48 k-points, with a search for the band edges over many further k-points): 1.9 min on 16 vCPUs (Intel Xeon)."]}}